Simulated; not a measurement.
{"property": "binding of a point defect to a dislocation", "host": "SiC", "host_structure": "4H", "dislocation": "basal 90° Shockley partial", "burgers_vector": "1/3⟨1-100⟩, 1.78 Å long", "line": "⟨11-20⟩", "glide_plane": "(0001)", "core": "Si core", "form": "glide set, with the single-period reconstruction, which in r²SCAN lies 0.08 eV/Å above the lowest form found", "defect": "P in place of C", "series": ["Substitutes for C, and its vacancy, at the basal 90° Shockley partial (Si core; single period) in 4H-SiC, by defect", "P in place of C at the dislocations of 4H-SiC, by dislocation"], "definition": "The defect's energy in the perfect crystal less that at its best place found at the core, each over the same cell without it, so that a positive value means attraction. The defect is defined by the atoms added and removed, and may take any shape. The main value has the Fermi level at the middle of each method's own gap, and on each side the charge that HSE06 makes stable there, among those found. The cores' own bands keep their filling.", "cell": "A periodic cell of 896 atoms, 12.3 Å long along the line, has two straight dislocations of opposite sign, joined by a ribbon of single Shockley stacking fault. Each lies 19 Å from the nearest other, and the cell was strained to cancel its mean stress, except along the line. The two cores are chemically unlike. One dislocation takes the defect.", "method": "Plane-wave PAW DFT in our DFT code, at 0 K, with no vibrations or spin–orbit coupling. Every run has a cutoff of 330 eV (the middle of its fade, and below the program's default for many elements) and Gaussian smearing of 0.01 eV. r²SCAN relaxed the structures, at its own lattice. The values in HSE06 and a dielectric-dependent r²SCAN hybrid (15.1% exact exchange, which is 1/ε∞ in r²SCAN) are single points on those. Each supercell's energy follows our DFT code's search for lower electronic states, magnetic ones included. The reference is a perfect supercell of 896 atoms with the same length along the line. Forces are under 0.02 eV/Å, at the k-point (¼, ¼, ¼). Charged cells have Kumagai and Oba's correction, with r²SCAN's static permittivity (a mean of 10.0), and the two cells are aligned by the potential at the atoms farthest from the cores. A charge counts only where our own test finds its carriers bound to the defect, and not spread through the cell or along a core. A carrier that only a hybrid's own relaxation would trap is missed.", "search": "At the core the learned potential PET-MAD made 56 relaxations, from unlike sites and from random leaps. At each charge of the main search another learned potential relaxed 34 starts. DFT relaxed 9 structures: the lowest of those and some sites picked for their strain or bonding, and at other charges its own lowest and some with a bond opened. The perfect crystal was searched likewise, with 5 in DFT.", "known_errors": "This kind of calculation missed its small check against measurements. In Si, r²SCAN binds neutral O 44% and neutral B 90% more strongly than measured, and neutral Au 53% more weakly, though measurements average over sites. A weaker check of sites, mostly against images of nitride alloys, passed with 9 of 10: in eight cases in GaN, AlN and diamond (four from one experiment) r²SCAN puts the solute on the observed side of the core, as its size alone would, and in GaN it picks the dislocation that gathers more Al, but not the one that gathers more Mg. Binding energies in other hosts, and the charge levels, are unchecked. In 15 repeats, a cell with 1.8 times the atoms changed r²SCAN's binding by 0.025 eV (3%) on average, and by up to 0.08 eV (20%) for a charged dopant in GaAs. In 5, a longer line changed it by 0.016 eV (1%) on average. In 29 random cases, two searches from different seeds, one twice as wide and neither with exchanges of atoms, gave main values within 0.05 eV in 25. For a vacancy and an interstitial in SiC they differed by 0.6 and 0.7 eV (19 and 66%). In 6 cases the energy at some charge differed by over 0.1 eV, so the other charges and the levels are less sure. On 67 bindings in 14 semiconductors, r²SCAN in VASP differed by 0.024 eV (2%) on average, and at most by 0.18 eV (43%), for Cu in InP. That leaves out five in which VASP ended in another spin state, and those in which it gave no value. In 58 tests of r²SCAN, PBEsol and RPBE on small cells, these settings gave forces within 0.5% of those at 600 eV with the default cores.", "charge": {"at_the_core": 1, "in_the_perfect_crystal": 1}, "binding_energy_eV": {"r²SCAN": 1.66, "HSE06": 1.63, "dielectric-dependent r²SCAN hybrid": 1.7}, "agreement": "All find attraction. They span 0.07 eV, or 4% of their mean size.", "by_charge": {"+2": {"r²SCAN at the core": "4 Si at 2.18–2.26 Å, 1.0 μB, but not stable while the clean core is neutral, so the core itself may hold these carriers", "r²SCAN in the perfect crystal": "not calculated"}, "+1": {"r²SCAN at the core": "4 Si at 2.18–2.26 Å, 0.0 μB", "r²SCAN in the perfect crystal": "4 Si at 2.15 Å, 0.0 μB", "binding_eV": {"r²SCAN": 1.66, "HSE06": 1.63}}, "0": {"r²SCAN at the core": "leaves electrons in a band", "r²SCAN in the perfect crystal": "leaves electrons in a band"}, "−1": {"r²SCAN at the core": "leaves electrons in a band", "r²SCAN in the perfect crystal": "leaves electrons in a band"}}, "charge_levels": {"about": "Transitions between the charges that count, in eV above the perfect crystal's valence edge, so with no shallow, hydrogen-like ones. HSE06 has only the charges that r²SCAN makes stable in or near its gap, at the core or in the crystal. The core's are given only within the window in which the clean core stays neutral, as judged by the clean array's bands and by opening a bond to trap two carriers.", "r²SCAN": {"crystal's_gap": 2.61, "in_the_perfect_crystal": "none found", "window": [0.51, 2.07], "at_the_core": "none found", "binding_eV_with_the_Fermi_level_at_the_window's_ends": [1.66, 1.66]}, "HSE06": {"crystal's_gap": 3.14, "in_the_perfect_crystal": "none found", "window": [0.76, 2.61], "at_the_core": "none found", "binding_eV_with_the_Fermi_level_at_the_window's_ends": [1.63, 1.63]}}, "by_place": {"about": "r²SCAN's binding at each unlike place that it relaxed, with the charge +1 there and in the perfect crystal. The crystal has hexagonal and cubic sites, and the reference is the lower, so a place of the other sort includes their difference.", "columns": ["x from the core's middle (Å)", "y", "the clean site's volume (% over the crystal's)", "nearest atoms", "binding (eV)"], "rows": [[0.3, -2.4, 12.9, "4 Si at 2.18–2.26 Å", 1.66], [3.2, -2.5, 4.4, "4 Si at 2.17–2.19 Å", 0.72], [-2.4, -2.5, 4.2, "4 Si at 2.15–2.21 Å", 0.64], [1.7, 0.0, 0.5, "4 Si at 2.15–2.20 Å", 0.49], [6.6, -10.2, 0.0, "4 Si at 2.15–2.16 Å", 0.15, "between the dislocations"], [0.4, 5.0, -4.9, "4 Si at 2.11–2.14 Å", -0.63]]}, "structures_in_r²SCAN": {"about": "Of the main states. Atoms are given in Å from the guest, with z along the line, and at the core y normal to (0001). The crystal's nearest neighbours are 1.89 Å apart. A Löwdin charge depends on its basis, and suits only a comparison of the two places.", "clean_core": {"period_ang": 3.08, "in_6.16_ang_of_line": {"rings_of_3_4_5_or_7_atoms": {"5": 2, "7": 6}, "atoms_without_their_four_usual_neighbours": {"Si bonded to 3 C and 1 Si": 4}}, "shortest_and_longest_bonds_ang": {"Si–C": [1.84, 2.02], "Si–Si": [2.39, 2.39]}, "least_and_greatest_bond_angle_deg": [95, 134]}, "at_the_core": {"ang_from_the_core's_middle": 2.4, "side": "away from the extra half-plane (stretched)", "clean_site's_Voronoi_volume_percent_over_the_crystal's": 12.9, "clean_site's_neighbours": {"Si": 4}, "electron's_potential_energy_at_the_clean_site_over_the_far_atoms'_eV": -0.57, "nearest_atoms": "4 Si at 2.18–2.26 Å", "ang_off_its_site": 0.07, "host_atoms_that_moved_over_0.3_bonds": 0, "Lowdin_charge_e": -0.16, "moment_added_to_the_cell_muB": 0.0, "charge_correction_eV": 0.07, "atoms": ["P 0.00 0.00 0.00", "Si 1.23 0.57 1.70", "Si 1.23 0.58 -1.76", "Si 0.05 -2.25 0.05", "Si -2.19 0.55 0.17", "C 0.06 -0.05 -3.10", "C 0.06 -0.05 3.13", "C 1.54 2.40 1.35", "C -2.84 -0.20 -1.41", "Si 0.72 3.09 -0.25", "C 0.98 -2.73 -1.50", "C -1.77 -2.75 0.10", "C 0.98 -2.73 1.61", "C 2.92 -0.21 -1.56", "C -2.84 -0.20 1.72", "C 2.93 -0.21 1.57", "C 1.52 2.41 -1.79", "C -2.36 2.38 0.31"]}, "in_the_perfect_crystal": {"nearest_atoms": "4 Si at 2.15 Å", "ang_off_its_site": 0.03, "host_atoms_that_moved_over_0.3_bonds": 0, "Lowdin_charge_e": -0.11, "moment_added_to_the_cell_muB": 0.0, "charge_correction_eV": 0.07, "atoms": ["P 0.00 0.00 0.00", "Si -1.01 0.74 1.74", "Si -1.01 0.74 -1.74", "Si 2.02 0.74 0.00", "Si 0.00 -2.15 0.00", "C 0.91 -2.54 1.57", "C 0.91 -2.54 -1.57", "C -1.81 -2.54 0.00", "C 0.00 0.02 3.12", "C 0.00 0.02 -3.12", "C 2.71 0.02 1.57", "C 2.71 0.02 -1.57", "C -2.72 0.03 -1.56", "C -2.72 0.03 1.56", "C 1.81 2.59 0.00", "C -0.91 2.59 1.57", "C -0.91 2.59 -1.57", "Si 0.00 3.18 0.00"]}}, "run_times": ["r²SCAN relaxation of the host alone in the dipole's cell, with a search for lower electronic states, in our DFT code (896 atoms): 529 s on 32 vCPUs (AMD EPYC).", "a search of a defect's sites and shapes, with the learned potential PET-MAD, 2 runs (896 atoms): 209 to 242 s each on 16 vCPUs (Intel Xeon).", "r²SCAN relaxation of the defect in the dipole's cell, with a search for lower electronic states, in our DFT code, 9 runs (896 atoms): 32 to 91 s each on one H100.", "relaxations with a learned potential, and not DFT, 7 runs (896 atoms): 5 to 14 s each on one shared H100.", "HSE06 single point of the defect in the dipole's cell, with a search for lower electronic states, in our DFT code, 2 runs (896 atoms): 60 to 65 s each on one H100.", "HSE06 single point of the host alone in the dipole's cell, with a search for lower electronic states, in our DFT code (896 atoms): 61 s on one H200.", "r²SCAN relaxation of carriers that the clean core traps, in the dipole's cell, with a search for lower electronic states, in our DFT code, 2 runs (896 atoms): 951 to 1,239 s each on 32 vCPUs (AMD EPYC).", "HSE06 single point of carriers that the clean core traps, in the dipole's cell, with a search for lower electronic states, in our DFT code (896 atoms): 58 s on one H100.", "dielectric-dependent r²SCAN hybrid single point of the defect in the dipole's cell, with a search for lower electronic states, in our DFT code (896 atoms): 84 s on one H100.", "dielectric-dependent r²SCAN hybrid single point of the host alone in the dipole's cell, with a search for lower electronic states, in our DFT code (896 atoms): 83 s on one H100.", "r²SCAN relaxation of the host alone in the perfect supercell, with a search for lower electronic states, in our DFT code (896 atoms): 455 s on 32 vCPUs (AMD EPYC).", "r²SCAN relaxation of the defect in the perfect supercell, with a search for lower electronic states, in our DFT code, 5 runs (896 atoms): 31 to 65 s each on one H100.", "HSE06 single point of the defect in the perfect supercell, with a search for lower electronic states, in our DFT code (896 atoms): 61 s on one H100.", "HSE06 single point of the host alone in the perfect supercell, with a search for lower electronic states, in our DFT code (896 atoms): 61 s on one H200.", "dielectric-dependent r²SCAN hybrid single point of the defect in the perfect supercell, with a search for lower electronic states, in our DFT code (896 atoms): 86 s on one H100.", "dielectric-dependent r²SCAN hybrid single point of the host alone in the perfect supercell, with a search for lower electronic states, in our DFT code (896 atoms): 88 s on one H100."]}